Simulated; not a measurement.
{"formula": "IrPt6Zn", "space_group": "C2/m", "property": "electric field gradients and quadrupole couplings", "method": {"name": "r²SCAN", "program": "dft", "known_error": "These runs use the DFT code's usual PAW data, as the ground state did."}, "notes": ["The gradients are for atoms at rest. Vzz is the tensor's principal value of largest size. A coupling is the size of eQVzz/h, for the isotope's tabulated quadrupole moment Q (Stone, IAEA, INDC(NDS)-0833, 2021). A site's number counts its element's sites in the structure's order.", "Spin–orbit coupling is left out, which can move the gradients at and beside Ir and Pt. In our tests it moved some heavy elements' by next to nothing, and Bi's in Bi₂Se₃ by over half.", "The gradients are those of the magnetic state, whose order, uneven filling of the orbitals or slight distortion can give a site a gradient or an asymmetry that the structure's symmetry forbids. Where it makes a site's atoms differ, the largest is given. An NQR line leaves out the hyperfine field of that order, which would split it."], "caution": "Some of these results are doubtful; see the notes after them.", "structure": {"cell": {"a": 8.754, "b": 3.918, "c": 7.8, "beta": 116.7}, "sites": [["Ir", "2a", 0, 0, 0], ["Pt", "4i", 0.2461, 0, 0.8717], ["Pt", "4i", 0.2496, 0, 0.3762], ["Pt", "4i", 0.499, 0, 0.7504], ["Zn", "2c", 0, 0, 0.5]], "relaxed_in": "r²SCAN", "starting_structure": "a calculated one from the Alexandria database"}, "values": {"sites": {"Ir": {"Vzz_1e21_V_per_m2": 3.44, "asymmetry": 0.96, "Vzz_axis": "along b", "isotope": "191Ir", "quadrupole_coupling_size_MHz": 67.9, "highest_NQR_line_MHz": 38.8}, "Pt1": {"Vzz_1e21_V_per_m2": 2.49, "asymmetry": 0.61}, "Pt2": {"Vzz_1e21_V_per_m2": 1.64, "asymmetry": 0.45}, "Pt3": {"Vzz_1e21_V_per_m2": -5.43, "asymmetry": 0.1}, "Zn": {"Vzz_1e21_V_per_m2": -0.29, "asymmetry": 0.15, "isotope": "67Zn", "quadrupole_coupling_size_MHz": 0.852, "highest_NQR_line_MHz": 0.255}}}, "ground_state": {"method": "r²SCAN", "program": "dft", "energy_above_hull_meV_per_atom": 87, "magnetic_order": "ferromagnetic", "kind_of_order_is_decided_in_this_method": false}, "notes_on_the_results": {"notes": ["By Löwdin's projections in the DFT code, Ir's d orbitals hold 7.92 electrons, and dxy + dx²−y² − (dxz + dyz)/2 − dz² is +0.01, with z along the axis of Vzz. These counts move charge from anions to cations, so they compare only between sites with like neighbours, and to about 0.03 electron. A positive imbalance makes Vzz more positive, but uneven p orbitals, which aren't counted, often outweigh it.", "The gradient at Pt1, Pt2 and Pt3 is what is left of large parts that cancel.", "The gradient at Ir is less sure than the known error says.", "At Pt1, Pt2, Pt3 and Zn, a coarser mesh of k-points may change the gradient by up to a quarter, or by 0.04 × 10²¹ V/m² where it is small.", "We haven't compared a gradient at Pt1, Pt2 and Pt3 with measurement, so the known error doesn't cover it.", "Where the asymmetry is near 1, Vzz's sign and axis say little.", "The remaining notes are on the crystal's structure and ground state.", "The magnetic order is undecided, since the lowest states are too close to rank with confidence. DFT often gives a metal weak moments that the real one lacks, so this one's may not be real.", "Spin–orbit coupling takes the ground state's largest spin moment from 0.31 to 0.12 μB."]}, "run_times": {"this_property": ["r²SCAN single point with electric field gradients (8 atoms, 3,630 k-points, spin-polarised): 3.8 min on 16 vCPUs (Intel Xeon).", "r²SCAN single point with electric field gradients on a coarser k-mesh as a check (8 atoms, 1,728 k-points, spin-polarised): 2.7 min on 16 vCPUs (Intel Xeon).", "r²SCAN single point (8 atoms, 810 k-points, spin-polarised): 55 s on 16 vCPUs (AMD EPYC).", "Together these used 2.0 vCPU-hours."]}}